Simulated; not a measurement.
{"series": "CH2C(C)CH* → CH2CC* + CH*, on the clean faces of conductors", "what_changes": "the face", "about": "These values are gathered from the members' own records, and the series may have further members that aren't given here. A pair of members is compared in the methods that have both. The methods disagree on it if two put it in opposite orders, each by more than any stated margin, and it's otherwise too close to tell if one is within that margin. Signs are counted likewise. A percentage is null where the mean size is within the margin. Agreement between methods doesn't show that they're right.", "quantities": [{"quantity": "the reaction's energy, in eV", "methods_and_checks": ["Plane-wave PAW DFT. rev-vdW-DF2 made the structures and vibrations, from starts that learned potentials proposed, and r²SCAN+rVV10, optB88-vdW and RPBE are single points on those structures. optB88-vdW is close kin to rev-vdW-DF2, so their agreement shows little, and RPBE has no dispersion, so it binds large fragments too weakly. A star marks what is adsorbed. Each fragment is alone in its cell on a clean face, where a film that grows is crowded and rough. Energies are electronic, with no zero-point energy unless they say so. Against 9 binding energies of H, O and small molecules on Ru, Rh and Ir, derived from measurements, the mean absolute error was 0.33 eV (29% of the mean size) in rev-vdW-DF2, 0.49 (43%) in r²SCAN+rVV10, 0.33 (29%) in optB88-vdW and 0.29 (25%) in RPBE. In rev-vdW-DF2, all of them were too strong. RPBE's error is mostly that of NH₃ and two alkanes, which it binds too weakly or not at all. In rev-vdW-DF2, 7 differences between them of over 0.2 eV (0.61 on average) were 25% off, and 100% had the right sign. So rev-vdW-DF2 missed our pass mark (0.2 eV and 25%, with differences under 50% off and 85% right in sign). Trends between faces are barely tested. No measured case had a halogen, a precursor or a large ligand, or was on Mo or a compound."], "members": [{"member": "CsCl-type RuSi(110)", "rev-vdW-DF2": 0.2, "r²SCAN+rVV10": 0.29, "optB88-vdW": 0.14, "RPBE": 0.05}, {"member": "D0₂₃-ZrAl₃(110)", "rev-vdW-DF2": 0.53, "r²SCAN+rVV10": 0.43, "optB88-vdW": 0.49, "RPBE": 0.54}, {"member": "Ru(0001)", "rev-vdW-DF2": -0.5, "r²SCAN+rVV10": -0.6, "optB88-vdW": -0.48, "RPBE": -0.49}, {"member": "Ru(10-11)", "rev-vdW-DF2": -0.83, "r²SCAN+rVV10": -0.95, "optB88-vdW": -0.82, "RPBE": -0.86}, {"member": "RuAl(100)", "rev-vdW-DF2": 0.21, "r²SCAN+rVV10": 0.22, "optB88-vdW": 0.18, "RPBE": 0.1}, {"member": "RuAl(110)", "rev-vdW-DF2": -0.52, "r²SCAN+rVV10": -0.57, "optB88-vdW": -0.52, "RPBE": -0.52}, {"member": "tetragonal MoSi₂(112)", "note": "CH2C(C)CH* moves an atom of the slab by 0.79 Å, so it doesn't simply lie on the face as that was cut. CH* moves distant atoms of the slab by up to 0.46 Å, so its energy may include a change of the face itself.", "rev-vdW-DF2": 0.56, "r²SCAN+rVV10": 0.52, "optB88-vdW": 0.54, "RPBE": 0.44}, {"member": "ε-TaN(10-11)", "rev-vdW-DF2": -1.29, "r²SCAN+rVV10": -1.44, "optB88-vdW": -1.44, "RPBE": -1.45}, {"member": "η₂-CuAl(001)", "rev-vdW-DF2": -0.13, "r²SCAN+rVV10": -0.28, "optB88-vdW": -0.14, "RPBE": -0.12}, {"member": "θ-CuAl₂(101)", "rev-vdW-DF2": 0.72, "r²SCAN+rVV10": 0.73, "optB88-vdW": 0.66, "RPBE": 0.74}], "agreement": {"margin": 0.05, "all methods but RPBE": {"on_each_member's_sign": {"agree": 10, "disagree": 0}, "on_each_pair's_order": {"agree": 42, "disagree": 0, "too_close_to_tell": 3}}, "all methods": {"on_each_member's_sign": {"agree": 9, "disagree": 0, "too_close_to_tell": 1}, "on_each_pair's_order": {"agree": 42, "disagree": 1, "too_close_to_tell": 2}}, "r²SCAN+rVV10 against rev-vdW-DF2": {"on_each_member's_sign": {"agree": 10, "disagree": 0}, "on_each_pair's_order": {"agree": 42, "disagree": 0, "too_close_to_tell": 3}, "mean_difference": -0.06, "mean_absolute_difference_as_percent_of_the_mean_size": 14.9, "mean_absolute_difference_in_changes_between_members_as_percent_of_their_mean_size": 11.7}, "optB88-vdW against rev-vdW-DF2": {"on_each_member's_sign": {"agree": 10, "disagree": 0}, "on_each_pair's_order": {"agree": 42, "disagree": 0, "too_close_to_tell": 3}, "mean_difference": -0.034, "mean_absolute_difference_as_percent_of_the_mean_size": 7.3, "mean_absolute_difference_in_changes_between_members_as_percent_of_their_mean_size": 6.8}, "RPBE against rev-vdW-DF2": {"on_each_member's_sign": {"agree": 9, "disagree": 0, "too_close_to_tell": 1}, "on_each_pair's_order": {"agree": 42, "disagree": 0, "too_close_to_tell": 3}, "mean_difference": -0.052, "mean_absolute_difference_as_percent_of_the_mean_size": 11.3, "mean_absolute_difference_in_changes_between_members_as_percent_of_their_mean_size": 10.6}}}, {"quantity": "the barrier, as the rise from the reactants to the highest of them, the top and the products, in eV", "methods_and_checks": ["Plane-wave PAW DFT. rev-vdW-DF2 made the structures and vibrations, from starts that learned potentials proposed, and r²SCAN+rVV10, optB88-vdW and RPBE are single points on those structures. optB88-vdW is close kin to rev-vdW-DF2, so their agreement shows little, and RPBE has no dispersion, so it binds large fragments too weakly. A star marks what is adsorbed. Each fragment is alone in its cell on a clean face, where a film that grows is crowded and rough. Energies are electronic, with no zero-point energy unless they say so. Against 15 barriers of small molecules on Ru, Rh, Ir and NiAl, derived from measurements (three are those of functionals that match molecular beams, one of them RPBE), the mean absolute error was 0.41 eV (46% of the mean size) in rev-vdW-DF2, 0.50 (55%) in r²SCAN+rVV10, 0.35 (39%) in optB88-vdW and 0.16 (18%) in RPBE. On average rev-vdW-DF2 put the 7 from the gas 0.56 eV (77%) too low, the 5 splittings on the surface 0.29 eV (31%) too low and the 3 recombinations 0.28 eV (22%) too high. In rev-vdW-DF2, 29 differences between them of over 0.2 eV (0.87 on average) were 58% off, and 86% had the right sign. So rev-vdW-DF2 missed our pass mark (0.2 eV and 25%, with differences under 50% off and 85% right in sign). RPBE met it. Trends between faces are barely tested. No measured case had a halogen, a precursor or a large ligand, or was on Mo or a silicide."], "members": [{"member": "CsCl-type RuSi(110)", "rev-vdW-DF2": 0.85, "r²SCAN+rVV10": 0.95, "optB88-vdW": 0.83, "RPBE": 0.75}, {"member": "D0₂₃-ZrAl₃(110)", "rev-vdW-DF2": 1.57, "r²SCAN+rVV10": 1.54, "optB88-vdW": 1.49, "RPBE": 1.55}, {"member": "Ru(0001)", "rev-vdW-DF2": 0.8, "r²SCAN+rVV10": 0.85, "optB88-vdW": 0.77, "RPBE": 0.66}, {"member": "Ru(10-11)", "rev-vdW-DF2": 0.66, "r²SCAN+rVV10": 0.67, "optB88-vdW": 0.68, "RPBE": 0.67}, {"member": "RuAl(100)", "rev-vdW-DF2": 1.28, "r²SCAN+rVV10": 1.2, "optB88-vdW": 1.32, "RPBE": 1.27}, {"member": "RuAl(110)", "rev-vdW-DF2": 0.44, "r²SCAN+rVV10": 0.44, "optB88-vdW": 0.44, "RPBE": 0.48}, {"member": "tetragonal MoSi₂(112)", "note": "CH2C(C)CH* moves an atom of the slab by 0.79 Å, so it doesn't simply lie on the face as that was cut. CH* moves distant atoms of the slab by up to 0.46 Å, so its energy may include a change of the face itself. The top moves distant atoms of the slab by up to 0.51 Å, so its energy may include a change of the face itself.", "rev-vdW-DF2": 2.11, "r²SCAN+rVV10": 2.21, "optB88-vdW": 2.08, "RPBE": 2.04}, {"member": "ε-TaN(10-11)", "rev-vdW-DF2": 1.5, "r²SCAN+rVV10": 1.57, "optB88-vdW": 1.47, "RPBE": 1.44}, {"member": "η₂-CuAl(001)", "rev-vdW-DF2": 1.43, "r²SCAN+rVV10": 1.37, "optB88-vdW": 1.44, "RPBE": 1.53}, {"member": "θ-CuAl₂(101)", "rev-vdW-DF2": 1.49, "r²SCAN+rVV10": 1.44, "optB88-vdW": 1.49, "RPBE": 1.46}], "agreement": {"margin": 0.05, "all methods but RPBE": {"on_each_member's_sign": {"agree": 10, "disagree": 0}, "on_each_pair's_order": {"agree": 38, "disagree": 0, "too_close_to_tell": 7}}, "all methods": {"on_each_member's_sign": {"agree": 10, "disagree": 0}, "on_each_pair's_order": {"agree": 37, "disagree": 2, "too_close_to_tell": 6}}, "r²SCAN+rVV10 against rev-vdW-DF2": {"on_each_member's_sign": {"agree": 10, "disagree": 0}, "on_each_pair's_order": {"agree": 42, "disagree": 0, "too_close_to_tell": 3}, "mean_difference": 0.011, "mean_absolute_difference_as_percent_of_the_mean_size": 4.5, "mean_absolute_difference_in_changes_between_members_as_percent_of_their_mean_size": 13.3}, "optB88-vdW against rev-vdW-DF2": {"on_each_member's_sign": {"agree": 10, "disagree": 0}, "on_each_pair's_order": {"agree": 38, "disagree": 0, "too_close_to_tell": 7}, "mean_difference": -0.012, "mean_absolute_difference_as_percent_of_the_mean_size": 2.1, "mean_absolute_difference_in_changes_between_members_as_percent_of_their_mean_size": 6.5}, "RPBE against rev-vdW-DF2": {"on_each_member's_sign": {"agree": 10, "disagree": 0}, "on_each_pair's_order": {"agree": 39, "disagree": 2, "too_close_to_tell": 4}, "mean_difference": -0.028, "mean_absolute_difference_as_percent_of_the_mean_size": 4.8, "mean_absolute_difference_in_changes_between_members_as_percent_of_their_mean_size": 13.7}}}]}